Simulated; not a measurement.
{"formula": "NbMnNi6", "space_group": "P4/mmm", "property": "electric field gradients and quadrupole couplings", "method": {"name": "r²SCAN", "program": "our DFT code", "known_error": "In our tests on 74 crystals, none a known magnet or with a U, 83 quadrupole couplings lay typically 10% from the measured ones, but small ones can be far off, and in four salts with nearly degenerate d orbitals Fe's Mössbauer splittings were mostly 1.6 to 3 times too large."}, "notes": ["The gradients are for atoms at rest. Vzz is the tensor's principal value of largest size. A coupling is the size of eQVzz/h, for the isotope's tabulated quadrupole moment Q (Stone, IAEA, INDC(NDS)-0833, 2021). A site's number counts its element's sites in the structure's order.", "The gradients are those of the magnetic state, whose order, uneven filling of the orbitals or slight distortion can give a site a gradient or an asymmetry that the structure's symmetry forbids. Where it makes a site's atoms differ, the largest is given. An NQR line leaves out the hyperfine field of that order, which would split it.", "The remaining notes are on the crystal's structure and ground state.", "r²SCAN can give a metal moments that are too large, or that the real one lacks, and can choose the wrong order."], "caution": "Some of these results are doubtful; see the notes after them.", "values": {"sites": {"Nb": {"Vzz_1e21_V_per_m2": 0.53, "asymmetry": 0.0, "Vzz_axis": "along c", "isotope": "93Nb", "quadrupole_coupling_size_MHz": 4.1, "highest_NQR_line_MHz": 0.683}, "Mn": {"Vzz_1e21_V_per_m2": 0.18, "asymmetry": 0.0, "isotope": "55Mn", "quadrupole_coupling_size_MHz": 1.4, "highest_NQR_line_MHz": 0.42}, "Ni1": {"Vzz_1e21_V_per_m2": -3.84, "asymmetry": 0.0, "isotope": "61Ni", "quadrupole_coupling_size_MHz": 15.0, "highest_NQR_line_MHz": 7.52}, "Ni2": {"Vzz_1e21_V_per_m2": 0.84, "asymmetry": 0.0, "isotope": "61Ni", "quadrupole_coupling_size_MHz": 3.29, "highest_NQR_line_MHz": 1.64}, "Ni3": {"Vzz_1e21_V_per_m2": -1.6, "asymmetry": 0.14, "isotope": "61Ni", "quadrupole_coupling_size_MHz": 6.27, "highest_NQR_line_MHz": 3.14}}}, "structure": {"cell": {"a": 3.606, "c": 7.159}, "sites": [["Nb", "1a", 0, 0, 0], ["Mn", "1b", 0, 0, 0.5], ["Ni", "1c", 0.5, 0.5, 0], ["Ni", "1d", 0.5, 0.5, 0.5], ["Ni", "4i", 0, 0.5, 0.2521]], "relaxed_in": "r²SCAN", "starting_structure": "a guess, made by putting other elements into a known structure and scaling its cell"}, "ground_state": {"method": "r²SCAN", "program": "our DFT code", "energy_above_hull_meV_per_atom": 16, "magnetic_order": "ferromagnetic"}, "notes_on_the_results": {"notes": ["By Löwdin's projections, Nb's d orbitals hold 4.48 electrons, and dxy + dx²−y² − (dxz + dyz)/2 − dz² is −0.01, with z along the axis of Vzz. These counts move charge from anions to cations, so they compare only between sites with like neighbours, and to about 0.03 electron. A positive imbalance makes Vzz more positive, but uneven p orbitals, which aren't counted, often outweigh it.", "The gradient at Ni1, Ni2 and Ni3 is less sure than the known error says. In our repeats of gradients over 0.3 × 10²¹ V/m² that passed our other checks, our DFT code's and VASP's sizes differed by over a quarter at 17 of 48 sites of Ni and 12 of 44 of Ir, against 4% of all others.", "At Mn, Ni1, Ni2 and Ni3, a coarser mesh of k-points may change the gradient by up to a quarter, or by 0.04 × 10²¹ V/m² where it is small."]}, "run_times": {"this_property": ["Our DFT code, r²SCAN single point with electric field gradients, 2 runs (8 atoms, spin-polarised): 43 s (1,944 k-points) and 75 s (4,096 k-points) on 16 vCPUs (AMD EPYC).", "Our DFT code, r²SCAN single point (8 atoms, 968 k-points, spin-polarised): 2.3 min on 4 vCPUs (Intel Xeon).", "Together these used 41 vCPU-minutes."]}}